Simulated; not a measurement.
{"formula": "PtAs2", "space_group": "Pa-3", "property": "the elastic constants, and the bulk, shear and Young's moduli, in a hybrid", "method": {"name": "small strains in a hybrid, starting from the crystal as relaxed in r²SCANh", "program": "dft", "run_in": "r²SCANh", "as_run": ["The DFT code strained the relaxed crystal in r²SCANh. Its stresses are corrected for a coarse k-mesh by runs of r²SCAN."], "in_general": "The crystal is strained slightly along each independent direction, in the hybrid that relaxed it and its own magnetic order. Each cell's atoms are relaxed on a coarse k-mesh, and r²SCAN's change of stress on a fine one corrects for that, except in a magnetic or correlated insulator, or where a strain nearly closes r²SCAN's gap. The moduli are Hill's means at 0 K. The DFT code relaxes the crystal and each strained cell's atoms, and gives the stresses. Our own scripts combine them and fit the constants."}, "notes": ["The DFT code strained the relaxed crystal in r²SCANh. Its stresses are corrected for a coarse k-mesh by runs of r²SCAN."], "structure": {"cell": {"a": 5.986}, "sites": [["Pt", "4a", 0, 0, 0], ["As", "8c", 0.3841, 0.3841, 0.3841]], "relaxed_in": "r²SCANh", "starting_structure": "a measured one from the Crystallography Open Database"}, "values": {"bulk_modulus_in_GPa": 160, "shear_modulus_in_GPa": 106, "Young's_modulus_in_GPa": 261}, "notes_on_the_results": {"notes": ["Elastic constants in GPa (atoms relaxed under strains of about 1%): C₁₁ = 352, C₁₂ = 64.6, C₄₄ = 86.6.", "A polycrystal, by Hill's mean: bulk modulus 160 GPa, shear modulus 106 GPa, Young's modulus 261 GPa, Poisson's ratio 0.23.", "Held at the hybrid's lattice and not its own, and with its atoms relaxed, r²SCAN gives a bulk modulus of 162 GPa and a shear modulus of 102 GPa."]}, "run_times": {"this_calculation": ["r²SCAN relaxation in a fixed cell for the elastic constants, 3 runs (12 atoms, 10×10×10 k-mesh): from 18 s (2 steps) to 99 s (4 steps) on 16 vCPUs (AMD EPYC), summing to 3.5 min.", "r²SCANh relaxation in a fixed cell for the elastic constants, 2 runs (12 atoms, 32 k-points, 2 steps): 90 to 95 s each on 16 vCPUs (AMD EPYC).", "r²SCAN single point for the elastic constants, 2 runs (12 atoms, 32 k-points): 6 to 10 s each on 4 vCPUs (AMD EPYC).", "r²SCAN single point for the elastic constants, 2 runs (12 atoms, 10×10×10 k-mesh): 27 to 34 s each on 16 vCPUs (AMD EPYC).", "Together these used 2.0 vCPU-hours."]}}